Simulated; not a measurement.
{"property": "adsorption energy", "adsorbate": "PH3", "adsorbate_name": "phosphine", "adsorbate_formula": "H3P", "surface": "TiN(111), with a full layer of F in the places of the next N", "series": ["Adsorption of the hydrides of Si, P, S and Cl on TiN(111), with a full layer of F in the places of the next N, changing the element", "Adsorption of PH3 on TiN(111), changing how the surface is ended"], "definition": "The energy of the slab with one adsorbate, less those of the relaxed clean slab and the free adsorbate, so that a negative one means binding. It has no zero-point, thermal or spin–orbit term.", "method": "Plane-wave PAW DFT, with a dipole correction and Gaussian smearing of 0.2 eV, extrapolated to none. r²SCAN+rVV10 relaxed the slabs at a cutoff of 570 eV with a shifted 2×2 mesh, and their energies are single points with a shifted 3×3 mesh. rev-vdW-DF2 and vdW-DF2 each relaxed the lowest structure and its references again, with no search of its own (so a looser form may be lower in it) and with the slab scaled to its own lattice, at 510 eV (570 for vdW-DF2). The free adsorbate is in a box, at Γ with 0.01 eV of smearing. The DFT code's cutoffs are the middle of a smooth edge, and its single points have its search for lower electronic states. The slab's runs have no spin.", "slab": "The slab was cut from the bulk crystal, with 7 atomic layers, of which 4 are Ti. The lowest 3 are held at the bulk's places. A held layer of O covers its back. Its cell has 48 Ti, 36 N, 12 F and 12 O, and one adsorbate on one side, which is 1.08 per nm².", "search": "The learned potential PET-MAD with D3 and another learned potential proposed poses from 208 starts and 48 further moves. DFT took a few steps in 10 trials, and went on to relax 4. The search was for the whole molecule, and didn't look for its reactions, whose products may lie much lower. Starts were put in contact, so a barrier may lie between the gas and a structure here.", "known_errors": "This sort of face wasn't checked against measurements. On others r²SCAN+rVV10 mostly bound small adsorbates too strongly, with mean errors of 23% for atoms, radicals and CO on bare metals, 31% for other molecules there and 41% on bare conducting compounds. Against the RPA on its own structures, on Cu, Ru, Mo and TiN, r²SCAN+rVV10 bound molecules more strongly by 0.42 eV on average (44%, in 38 cases), and atoms and radicals by 0.45 eV (12%, in 17). rev-vdW-DF2 did so by 21% and 13%. In 70 random cases, two searches that were at least as thorough as this one differed by over 0.05 eV in five (by up to 1.2 eV, or about 50%), and in a sixth only one of them found a minimum with the molecule whole. So a lower structure is missed in a few per cent or more. In 25 cases, 1.3 to 2 times the area moved the energy by 0.02 eV on average (1%), and 0.19 at most. On ten metallic faces two more held layers moved CO's and O's energies by 0.06 eV on average (2%), and by 0.13 at most.", "notes": ["The full, ordered layer is an idealised ending."], "adsorption_energy_eV": {"r²SCAN+rVV10": -0.17, "rev-vdW-DF2": -0.15, "vdW-DF2": -0.17}, "agreement": "The 3 functionals agree on the sign. They span 0.02 eV, or 12% of r²SCAN+rVV10's value.", "in_r²SCAN+rVV10": {"geometry": {"about": "A bond here is a distance within 0.4 Å of the sum of two covalent radii, or 0.3 Å with H.", "binding": "No atom of it is within bonding distance of the surface, and it has no ordinary hydrogen bond.", "pair_that_comes_nearest_to_a_bond_ang": {"adsorbate P to surface F": 3.08}, "height_of_its_lowest_P_over_the_outermost_F_ang": 2.86, "its_most_changed_bonds_free_and_adsorbed_ang": {"P–H": [[1.419, 1.42], [1.419, 1.42], [1.419, 1.419]]}, "largest_move_in_the_slab_but_for_H_ang": {"F": 0.01}, "shortest_distance_to_its_periodic_images_ang": 8.36}, "parts_of_the_energy_eV": {"straining_the_slab": 0.0, "straining_the_adsorbate": 0.0, "joining_the_two_in_those_shapes": -0.17}, "rVV10's_term_within_the_whole_eV": -0.13, "bader_charges_e": {"net_on_the_adsorbate's_atoms": 0.02}, "dipole_of_the_free_adsorbate_debye": 0.64, "work_function_clean_and_covered_eV": [4.33, 4.23], "vibrations": {"about": "Harmonic and unscaled. The slab is fixed. Modes against the surface are rough, and those under 100 cm⁻¹ aren't listed.", "free_per_cm": [2404, 2403, 2392, 1132, 1132, 1000], "adsorbed_per_cm": [2401, 2399, 2388, 1131, 1128, 997, 161, 153], "change_of_zero_point_energy_on_adsorption_eV": 0.03}, "structure": {"about": "In Å, from the slab's nearest atom, with z along the outward normal.", "cell_ang": [[10.347, 0.0, 0.0], [-5.174, 8.961, 0.0], [0.0, 0.0, 26.0]], "adsorbate": ["P 0.36 0.86 2.94", "H 0.07 0.82 4.33", "H -1.01 0.96 2.57", "H 0.36 -0.56 2.83"], "nearest_atoms_of_the_slab": ["F 0.00 0.00 0.00", "F -2.57 1.52 0.14", "F -0.02 3.01 0.09", "F 2.60 -1.47 0.14", "F -0.02 -2.97 0.09", "F 2.62 1.48 0.08", "F -2.57 -1.50 0.09", "Ti -1.79 0.03 -1.17", "Ti 0.92 -1.54 -1.17", "Ti 0.89 1.55 -1.17"]}}, "as_the_other_functionals_relaxed_it": {"rev-vdW-DF2": {"lattice_longer_by_percent": 0.1, "distance_from_its_P_to_F_ang": 3.16}, "vdW-DF2": {"lattice_longer_by_percent": 2.5, "distance_from_its_P_to_F_ang": 3.17}}, "orbital_levels_from_the_vacuum_eV": {"about": "An empty level within 1.2 eV of the vacuum is left out.", "r²SCAN+rVV10": {"free_adsorbate": {"highest_filled": -6.95}}}, "runs_below": "They are those on the slab with its adsorbate, and any that ran out of memory. The references' had like inputs, and are left out with their warnings. The first steps were stopped after six on purpose, which the DFT code can call a failure.", "run_times": ["relaxations with a learned potential, and not DFT (112 atoms): 22 s on one shared H100.", "search for poses with the learned potential PET-MAD-S 1.6.0 and D3 (112 atoms): 816 s on 16 vCPUs (Intel Xeon).", "r²SCAN+rVV10 first steps from several poses in the DFT code, 3 runs (112 atoms): 444 to 596 s each on 8 vCPUs (AMD EPYC).", "r²SCAN+rVV10 relaxation, 3 runs (112 atoms): 103 to 648 s each on 8 vCPUs (Intel Xeon).", "r²SCAN+rVV10 forces at displaced structures, for vibrations, in the DFT code (112 atoms): 1,319 s on 8 vCPUs (AMD EPYC).", "r²SCAN+rVV10 single point, 4 runs (112 atoms): 398 to 838 s each on 8 vCPUs (AMD EPYC, Intel Xeon).", "rev-vdW-DF2 relaxation (112 atoms): 209 s on 8 vCPUs (Intel Xeon).", "rev-vdW-DF2 single point (112 atoms): 87 s on 8 vCPUs (AMD EPYC).", "vdW-DF2 relaxation (112 atoms): 317 s on 8 vCPUs (AMD EPYC).", "vdW-DF2 single point (112 atoms): 107 s on 8 vCPUs (AMD EPYC)."]}